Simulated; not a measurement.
{"formula": "C14H28Eu2N4O24", "space_group": "P-1", "property": "electric field gradients and quadrupole couplings", "method": {"name": "r²SCAN+rVV10", "program": "dft", "known_error": "In our tests on 74 crystals, none a known magnet or with a U, 83 quadrupole couplings lay typically 10% from the measured ones, but small ones can be far off, and in four salts with nearly degenerate d orbitals Fe's Mössbauer splittings were mostly 1.6 to 3 times too large."}, "notes": ["The gradients are for atoms at rest. Vzz is the tensor's principal value of largest size. A coupling is the size of eQVzz/h, for the isotope's tabulated quadrupole moment Q (Stone, IAEA, INDC(NDS)-0833, 2021). A site's number counts its element's sites in the structure's order.", "Spin–orbit coupling is left out, which can move the gradients at and beside Eu. In our tests it moved some heavy elements' by next to nothing, and Bi's in Bi₂Se₃ by over half.", "The gradients are those of the magnetic state, whose order, uneven filling of the orbitals or slight distortion can give a site a gradient or an asymmetry that the structure's symmetry forbids. Where it makes a site's atoms differ, the largest is given. An NQR line leaves out the hyperfine field of that order, which would split it.", "Our tests had no ²H, and no ¹⁴N in a molecule. Where water or a CH₃, NH₃ or NH₄ group turns, a measured coupling is an average, and can be far smaller.", "The remaining notes are on the crystal's structure and ground state.", "r²SCAN puts Eu's filled 4f levels too high, which narrows the gap of a compound of divalent Eu or closes it, and its volume can be 5% too small. It also binds trivalent Eu too weakly, by about 0.6 eV for each Eu atom beyond its usual error, in our test against measurement.", "Beside the open 4f shell of trivalent Ce, Eu or Yb, the gap in r²SCAN+rVV10 usually opens at the 4f levels, and was 4 to 8 times too narrow in our tests on five oxides.", "r²SCAN+rVV10 can choose the wrong magnetic order, or give one to a crystal that really has none."], "caution": "Some of these results are doubtful; see the notes after them.", "values": {"sites": {"N1": {"Vzz_1e21_V_per_m2": -9.02, "asymmetry": 0.43, "Vzz_axis": "at 58° to its shortest bond (to C)", "isotope": "14N", "quadrupole_coupling_size_MHz": 4.46, "highest_NQR_line_MHz": 3.83}, "N2": {"Vzz_1e21_V_per_m2": -9.41, "asymmetry": 0.45, "Vzz_axis": "at 58° to its shortest bond (to C)", "isotope": "14N", "quadrupole_coupling_size_MHz": 4.65, "highest_NQR_line_MHz": 4.0}, "H1": {"Vzz_1e21_V_per_m2": 4.11, "asymmetry": 0.11, "isotope": "2H", "quadrupole_coupling_size_MHz": 0.284, "highest_NQR_line_MHz": 0.221}, "H2": {"Vzz_1e21_V_per_m2": 3.6, "asymmetry": 0.13, "isotope": "2H", "quadrupole_coupling_size_MHz": 0.249, "highest_NQR_line_MHz": 0.194}, "H3": {"Vzz_1e21_V_per_m2": 3.93, "asymmetry": 0.11, "isotope": "2H", "quadrupole_coupling_size_MHz": 0.272, "highest_NQR_line_MHz": 0.211}, "H4": {"Vzz_1e21_V_per_m2": 2.8, "asymmetry": 0.16, "isotope": "2H", "quadrupole_coupling_size_MHz": 0.194, "highest_NQR_line_MHz": 0.153}, "H5": {"Vzz_1e21_V_per_m2": 2.82, "asymmetry": 0.06, "isotope": "2H", "quadrupole_coupling_size_MHz": 0.195, "highest_NQR_line_MHz": 0.149}, "H6": {"Vzz_1e21_V_per_m2": 2.82, "asymmetry": 0.04, "isotope": "2H", "quadrupole_coupling_size_MHz": 0.195, "highest_NQR_line_MHz": 0.148}, "H7": {"Vzz_1e21_V_per_m2": 3.25, "asymmetry": 0.11, "isotope": "2H", "quadrupole_coupling_size_MHz": 0.225, "highest_NQR_line_MHz": 0.175}, "H8": {"Vzz_1e21_V_per_m2": 2.56, "asymmetry": 0.11, "isotope": "2H", "quadrupole_coupling_size_MHz": 0.177, "highest_NQR_line_MHz": 0.137}, "H9": {"Vzz_1e21_V_per_m2": 3.14, "asymmetry": 0.12, "isotope": "2H", "quadrupole_coupling_size_MHz": 0.217, "highest_NQR_line_MHz": 0.169}, "H10": {"Vzz_1e21_V_per_m2": 3.83, "asymmetry": 0.1, "isotope": "2H", "quadrupole_coupling_size_MHz": 0.264, "highest_NQR_line_MHz": 0.205}, "H11": {"Vzz_1e21_V_per_m2": 3.54, "asymmetry": 0.1, "isotope": "2H", "quadrupole_coupling_size_MHz": 0.245, "highest_NQR_line_MHz": 0.19}, "H12": {"Vzz_1e21_V_per_m2": 3.09, "asymmetry": 0.12, "isotope": "2H", "quadrupole_coupling_size_MHz": 0.213, "highest_NQR_line_MHz": 0.166}, "H13": {"Vzz_1e21_V_per_m2": 3.33, "asymmetry": 0.08, "isotope": "2H", "quadrupole_coupling_size_MHz": 0.23, "highest_NQR_line_MHz": 0.177}, "H14": {"Vzz_1e21_V_per_m2": 3.6, "asymmetry": 0.1, "isotope": "2H", "quadrupole_coupling_size_MHz": 0.249, "highest_NQR_line_MHz": 0.193}, "Eu": {"Vzz_1e21_V_per_m2": null}, "C1": {"Vzz_1e21_V_per_m2": 3.59, "asymmetry": 0.18}, "C2": {"Vzz_1e21_V_per_m2": 3.75, "asymmetry": 0.28}, "C3": {"Vzz_1e21_V_per_m2": 2.67, "asymmetry": 0.63}, "C4": {"Vzz_1e21_V_per_m2": 3.4, "asymmetry": 0.67}, "C5": {"Vzz_1e21_V_per_m2": 2.74, "asymmetry": 0.65}, "C6": {"Vzz_1e21_V_per_m2": 3.61, "asymmetry": 0.3}, "C7": {"Vzz_1e21_V_per_m2": 3.4, "asymmetry": 0.7}, "O1": {"Vzz_1e21_V_per_m2": -12.6, "asymmetry": 0.56, "isotope": "17O", "quadrupole_coupling_size_MHz": 7.8, "highest_NQR_line_MHz": 2.22}, "O2": {"Vzz_1e21_V_per_m2": -14.5, "asymmetry": 0.82, "isotope": "17O", "quadrupole_coupling_size_MHz": 8.99, "highest_NQR_line_MHz": 2.45}, "O3": {"Vzz_1e21_V_per_m2": -13.4, "asymmetry": 0.41, "isotope": "17O", "quadrupole_coupling_size_MHz": 8.27, "highest_NQR_line_MHz": 2.41}, "O4": {"Vzz_1e21_V_per_m2": -12.2, "asymmetry": 0.44, "isotope": "17O", "quadrupole_coupling_size_MHz": 7.52, "highest_NQR_line_MHz": 2.18}, "O5": {"Vzz_1e21_V_per_m2": -13.2, "asymmetry": 0.75, "isotope": "17O", "quadrupole_coupling_size_MHz": 8.19, "highest_NQR_line_MHz": 2.26}, "O6": {"Vzz_1e21_V_per_m2": -11.2, "asymmetry": 0.77, "isotope": "17O", "quadrupole_coupling_size_MHz": 6.96, "highest_NQR_line_MHz": 1.91}, "O7": {"Vzz_1e21_V_per_m2": -10.3, "asymmetry": 0.76, "isotope": "17O", "quadrupole_coupling_size_MHz": 6.37, "highest_NQR_line_MHz": 1.75}, "O8": {"Vzz_1e21_V_per_m2": -12.2, "asymmetry": 0.91, "isotope": "17O", "quadrupole_coupling_size_MHz": 7.54, "highest_NQR_line_MHz": 2.02}, "O9": {"Vzz_1e21_V_per_m2": -10.8, "asymmetry": 0.92, "isotope": "17O", "quadrupole_coupling_size_MHz": 6.67, "highest_NQR_line_MHz": 1.79}, "O10": {"Vzz_1e21_V_per_m2": -12.0, "asymmetry": 0.81, "isotope": "17O", "quadrupole_coupling_size_MHz": 7.41, "highest_NQR_line_MHz": 2.02}, "O11": {"Vzz_1e21_V_per_m2": -12.8, "asymmetry": 0.5, "isotope": "17O", "quadrupole_coupling_size_MHz": 7.92, "highest_NQR_line_MHz": 2.27}, "O12": {"Vzz_1e21_V_per_m2": -13.0, "asymmetry": 0.91, "isotope": "17O", "quadrupole_coupling_size_MHz": 8.07, "highest_NQR_line_MHz": 2.16}}}, "structure": {"cell": {"a": 5.982, "b": 9.302, "c": 13.443, "alpha": 67.9, "beta": 80.92, "gamma": 76.39}, "sites": [["N", "2i", 0.0557, 0.1465, 0.4423], ["N", "2i", 0.4029, 0.4641, 0.105], ["H", "2i", 0.0234, 0.9954, 0.1262], ["H", "2i", 0.1006, 0.2283, 0.1474], ["H", "2i", 0.011, 0.1766, 0.812], ["H", "2i", 0.3057, 0.1271, 0.2167], ["H", "2i", 0.3112, 0.7153, 0.8533], ["H", "2i", 0.3385, 0.0715, 0.5324], ["H", "2i", 0.405, 0.8429, 0.3399], ["H", "2i", 0.3856, 0.6491, 0.325], ["H", "2i", 0.5155, 1.0614, 0.8403], ["H", "2i", 0.3766, 0.1746, 0.9587], ["H", "2i", 0.4624, 0.7423, 0.1383], ["H", "2i", 0.6752, 0.9687, 0.2121], ["H", "2i", 0.4323, 0.4696, 0.7204], ["H", "2i", 0.494, 0.7082, 0.4436], ["Eu", "2i", 0.1645, 0.4052, 0.296], ["C", "2i", 0.0655, 0.6711, 0.0521], ["C", "2i", 0.1048, 0.4431, 0.5293], ["C", "2i", 0.1323, 0.8919, 0.5746], ["C", "2i", 0.1876, 0.0398, 0.5174], ["C", "2i", 0.2964, 0.5815, 0.0237], ["C", "2i", 0.2873, 0.7631, 0.6526], ["C", "2i", 0.395, 0.6178, 0.9185], ["O", "2i", -0.001, 0.3673, 0.8487], ["O", "2i", 0.0302, 0.0743, 0.8047], ["O", "2i", 0.0478, 0.2254, 0.0219], ["O", "2i", 0.1117, 0.424, 0.6258], ["O", "2i", 0.1664, 0.2114, 0.2138], ["O", "2i", 0.2167, 0.6347, 0.701], ["O", "2i", 0.2548, 0.378, 0.4745], ["O", "2i", 0.3586, 0.7539, 0.4018], ["O", "2i", 0.4113, 0.595, 0.271], ["O", "2i", 0.5067, 0.976, 0.2165], ["O", "2i", 0.4782, 0.7871, 0.663], ["O", "2i", 0.4669, 0.8382, 0.0748]], "relaxed_in": "r²SCAN+rVV10", "starting_structure": "a measured one from the Crystallography Open Database"}, "ground_state": {"method": "r²SCAN+rVV10", "program": "dft", "energy_above_hull_meV_per_atom": 112, "magnetic_order": "antiferromagnetic", "kind_of_order_is_decided_in_this_method": false}, "notes_on_the_results": {"notes": ["In 10²¹ V/m², Vzz comes out as −4.05 (asymmetry 0.92) at Eu. That isn't given as a value, since the f shell isn't half full, and this calculation can't be relied on for which of its orbitals are filled.", "By Löwdin's projections, N1's p orbital along the axis of Vzz holds 1.55 electrons, and the two across it 1.14 each on average; N2's p orbital along the axis of Vzz holds 1.56 electrons, and the two across it 1.14 each on average. These counts move charge from anions to cations, so they compare only between sites with like neighbours, and to about 0.03 electron. In our tests such counts followed large changes of a gradient, but not always those of about 10%.", "Where the asymmetry is near 1, Vzz's sign and axis say little.", "The remaining notes are on the crystal's structure and ground state.", "The crystal's relaxation moved far from the starting structure.", "Its volume ends 8% smaller and its cell's b ends 7% shorter than in the measured structure from which it began.", "Its Eu has a moment of about 6 μB, which marks it as trivalent, or nearly so. The real trivalent ion has no moment in its ground state, since its orbital moment, which is left out here, cancels its spin. r²SCAN+rVV10 also puts its one empty majority-spin 4f level at or just above the Fermi level, which closes any real gap or makes it far too narrow.", "The magnetic order is undecided, since the lowest states are too close to rank with confidence.", "The gap depends on the order: in r²SCAN+rVV10 and on the same k-points, another state, with a net moment of 6.0 μB per formula unit, has a gap that is 0.06 eV narrower."]}, "run_times": {"this_property": ["r²SCAN+rVV10 single point with electric field gradients (72 atoms, 72 k-points, spin-polarised): 7.3 min on 16 vCPUs (AMD EPYC).", "r²SCAN+rVV10 single point (72 atoms, 72 k-points, spin-polarised): 12 min on 16 vCPUs (AMD EPYC).", "Together these used 5.2 vCPU-hours."]}}